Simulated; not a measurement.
{"material": "amorphous Ba₀.₇Al₀.₃O₁.₁₅ on 4H-SiC", "family": "amorphous insulators on GaN and silicon carbide", "design": {"channel": "4H-SiC", "host": "Ba", "guest": "Al", "share": 0.3, "nitrogen": 0}, "what": "one periodic stack of amorphous Ba₀.₇Al₀.₃O₁.₁₅ and 4H-SiC(0001), with two interfaces", "formula": "Al12Ba28C120H24O58Si120", "method": "Quenched from the melt with the learned potential PET-MAD, and partly relaxed in r²SCAN with the channel's inner planes held. The barriers use this stack's line-up, HSE06 edges for the channel, and dielectric-dependent PBE0 edges for the vibrating glass. The channel is two mirrored halves, whose backs are capped with hydrogen and face each other across a gap.", "check_against_measurements": {"summary": "Barriers for holes were compared with 18 photoemission values from three groups, mostly of simple oxides on GaN. A change of insulator within one group's values was 0.63 eV off, against 1.03 eV for predicting no change, but among the metal oxides alone it was hardly better than predicting no change. Barriers for electrons failed the same check (1.6 eV off, no better than no change), and oxynitrides, the interface's own dipole and the other properties are unchecked.", "properties": {"barrier for holes": {"bar": "missed, with an error in a change of 0.63 eV, where 0.5 was allowed and predicting no change gives 1.03", "least_change_taken_as_resolved": "0.65 eV"}}, "failed": {"barrier for electrons": "an error in a change of 1.63 eV, against a bar of 0.50 and 1.60 for predicting no change"}}, "known_limit": "Against 12 measured cases on GaN and SiC, ten of this method's conduction edges were within about 0.8 eV, as often high as low. MgO's was about 3 eV too low, and that of an oxide of Al and Ti 1.5 eV too high. So a change in the barrier for electrons between insulators was no better than predicting none.", "caveats": ["By our own rule, a cell is partly crystallised if its cations' strongest Bragg peak is over half a perfect crystal's. Glassy ones have 0.15 to 0.4 of it, and some lie between.", "The hybrid's gaps of these glasses can miss those of real films by about 2 eV either way. Silica's is 9.9 eV against a measured 8.9 (Afanas'ev and Stesmans, 2000), and MgO's barriers on GaN are 2.3 eV for holes and 0.1 for electrons, against a measured 1.2 and 2.8 (Supardan and colleagues, 2019)."], "quench_ps": 13.8, "partly_crystallised": false, "strongest_bragg_peak_of_the_cations": 0.21, "barriers_ev": {"electrons": -0.617, "holes": 2.206}, "r2scan_gap_at_one_k_point_ev": 1.672, "largest_force_left_ev_angstrom": 0.152, "structure_from_learned_potential": {"lattice_angstrom": [[9.228, 5.328, 0.0], [-9.228, 5.328, 0.0], [0.0, 0.0, 48.879]], "sites_fractional": [["Si", 1.0, 0.5014, 0.5624], ["Si", 0.1679, 0.837, 0.5633], ["Si", 0.9969, 0.9982, 0.5596], ["Si", 0.1622, 0.3306, 0.5603], ["Si", 0.3317, 0.6659, 0.5624], ["Si", 0.3299, 0.1684, 0.56], ["Si", 0.5016, 0.5004, 0.5593], ["Si", 0.6647, 0.834, 0.5606], ["Si", 0.4967, 0.999, 0.5594], ["Si", 0.6653, 0.3316, 0.5605], ["Si", 0.833, 0.6656, 0.5606], ["Si", 0.8322, 0.1664, 0.5599], ["C", 0.1664, 0.6687, 0.5491], ["C", 0.3316, 0.0018, 0.5481], ["C", 0.1633, 0.1655, 0.5469], ["C", 0.3318, 0.4985, 0.5486], ["C", 0.4978, 0.8317, 0.5478], ["C", 0.4993, 0.3323, 0.5475], ["C", 0.6675, 0.6691, 0.5477], ["C", 0.8313, 0.9991, 0.5474], ["C", 0.6654, 0.1665, 0.5475], ["C", 0.8323, 0.4989, 0.5481], ["C", 0.9994, 0.8322, 0.5486], ["C", 0.9983, 0.3342, 0.5482], ["Si", 0.1666, 0.6673, 0.5101], ["Si", 0.3326, 0.9998, 0.5093], ["Si", 0.1661, 0.1665, 0.5087], ["Si", 0.3327, 0.4999, 0.5095], ["Si", 0.4992, 0.8326, 0.5092], ["Si", 0.4999, 0.3329, 0.5089], ["Si", 0.6671, 0.6675, 0.509], ["Si", 0.8329, 0.9997, 0.5089], ["Si", 0.6665, 0.167, 0.5089], ["Si", 0.8335, 0.4999, 0.5094], ["Si", 0.0001, 0.8327, 0.5095], ["Si", 0.9997, 0.3338, 0.5093], ["C", 0.1667, 0.5, 0.4964], ["C", 0.3333, 0.8333, 0.4964], ["C", 0.1667, 1.0, 0.4964], ["C", 0.3333, 0.3333, 0.4964], ["C", 0.5, 0.6667, 0.4964], ["C", 0.5, 0.1667, 0.4964], ["C", 0.6667, 0.5, 0.4964], ["C", 0.8333, 0.8333, 0.4964], ["C", 0.6667, 1.0, 0.4964], ["C", 0.8333, 0.3333, 0.4964], ["C", 0.0, 0.6667, 0.4964], ["C", 0.0, 0.1667, 0.4964], ["Si", 0.1667, 0.5, 0.4576], ["Si", 0.3333, 0.8333, 0.4576], ["Si", 0.1667, 1.0, 0.4576], ["Si", 0.3333, 0.3333, 0.4576], ["Si", 0.5, 0.6667, 0.4576], ["Si", 0.5, 0.1667, 0.4576], ["Si", 0.6667, 0.5, 0.4576], ["Si", 0.8333, 0.8333, 0.4576], ["Si", 0.6667, 1.0, 0.4576], ["Si", 0.8333, 0.3333, 0.4576], ["Si", 0.0, 0.6667, 0.4576], ["Si", 0.0, 0.1667, 0.4576], ["C", 0.1667, 0.6667, 0.4447], ["C", 0.3333, 0.0, 0.4447], ["C", 0.1667, 0.1667, 0.4447], ["C", 0.3333, 0.5, 0.4447], ["C", 0.5, 0.8333, 0.4447], ["C", 0.5, 0.3333, 0.4447], ["C", 0.6667, 0.6667, 0.4447], ["C", 0.8333, 0.0, 0.4447], ["C", 0.6667, 0.1667, 0.4447], ["C", 0.8333, 0.5, 0.4447], ["C", 0.0, 0.8333, 0.4447], ["C", 0.0, 0.3333, 0.4447], ["Si", 0.1667, 0.6667, 0.4061], ["Si", 0.3333, 0.0, 0.4061], ["Si", 0.1667, 0.1667, 0.4061], ["Si", 0.3333, 0.5, 0.4061], ["Si", 0.5, 0.8333, 0.4061], ["Si", 0.5, 0.3333, 0.4061], ["Si", 0.6667, 0.6667, 0.4061], ["Si", 0.8333, 0.0, 0.4061], ["Si", 0.6667, 0.1667, 0.4061], ["Si", 0.8333, 0.5, 0.4061], ["Si", 0.0, 0.8333, 0.4061], ["Si", 0.0, 0.3333, 0.4061], ["C", 1.0, 0.5, 0.3934], ["C", 0.1667, 0.8333, 0.3934], ["C", 0.0, 0.0, 0.3934], ["C", 0.1667, 0.3333, 0.3934], ["C", 0.3333, 0.6667, 0.3934], ["C", 0.3333, 0.1667, 0.3934], ["C", 0.5, 0.5, 0.3934], ["C", 0.6667, 0.8333, 0.3934], ["C", 0.5, 1.0, 0.3934], ["C", 0.6667, 0.3333, 0.3934], ["C", 0.8333, 0.6667, 0.3934], ["C", 0.8333, 0.1667, 0.3934], ["Si", 1.0, 0.5, 0.3546], ["Si", 0.1667, 0.8333, 0.3546], ["Si", 0.0, 0.0, 0.3546], ["Si", 0.1667, 0.3333, 0.3546], ["Si", 0.3333, 0.6667, 0.3546], ["Si", 0.3333, 0.1667, 0.3546], ["Si", 0.5, 0.5, 0.3546], ["Si", 0.6667, 0.8333, 0.3546], ["Si", 0.5, 1.0, 0.3546], ["Si", 0.6667, 0.3333, 0.3546], ["Si", 0.8333, 0.6667, 0.3546], ["Si", 0.8333, 0.1667, 0.3546], ["C", 0.1667, 0.6667, 0.3417], ["C", 0.3333, 0.0, 0.3417], ["C", 0.1667, 0.1667, 0.3417], ["C", 0.3333, 0.5, 0.3417], ["C", 0.5, 0.8333, 0.3417], ["C", 0.5, 0.3333, 0.3417], ["C", 0.6667, 0.6667, 0.3417], ["C", 0.8333, 0.0, 0.3417], ["C", 0.6667, 0.1667, 0.3417], ["C", 0.8333, 0.5, 0.3417], ["C", 0.0, 0.8333, 0.3417], ["C", 0.0, 0.3333, 0.3417], ["H", 0.1667, 0.6667, 0.3198], ["H", 0.3333, 0.0, 0.3198], ["H", 0.1667, 0.1667, 0.3198], ["H", 0.3333, 0.5, 0.3198], ["H", 0.5, 0.8333, 0.3198], ["H", 0.5, 0.3333, 0.3198], ["H", 0.6667, 0.6667, 0.3198], ["H", 0.8333, 0.0, 0.3198], ["H", 0.6667, 0.1667, 0.3198], ["H", 0.8333, 0.5, 0.3198], ["H", 0.0, 0.8333, 0.3198], ["H", 0.0, 0.3333, 0.3198], ["Si", 0.002, 0.5041, 0.0076], ["Si", 0.1662, 0.837, 0.9979], ["Si", 0.0029, 0.0044, 0.0002], ["Si", 0.1659, 0.3378, 0.9985], ["Si", 0.3391, 0.6662, 0.9974], ["Si", 0.3357, 0.1679, 0.0004], ["Si", 0.4978, 0.498, 0.9983], ["Si", 0.6688, 0.8382, 0.0007], ["Si", 0.5003, 0.0032, 0.9998], ["Si", 0.6669, 0.3349, 0.0014], ["Si", 0.8329, 0.6725, 0.9965], ["Si", 0.8314, 0.1697, 0.0014], ["C", 0.1709, 0.6705, 0.0116], ["C", 0.3324, 0.9998, 0.0129], ["C", 0.1691, 0.171, 0.0122], ["C", 0.3331, 0.5005, 0.0124], ["C", 0.5003, 0.8359, 0.0123], ["C", 0.5011, 0.335, 0.0134], ["C", 0.6663, 0.6679, 0.0117], ["C", 0.8362, 0.0049, 0.0137], ["C", 0.6664, 0.1684, 0.0138], ["C", 0.8343, 0.5053, 0.0121], ["C", 0.9995, 0.8349, 0.0119], ["C", 0.9991, 0.3354, 0.0135], ["Si", 0.1687, 0.6684, 0.0516], ["Si", 0.3329, 0.9999, 0.0513], ["Si", 0.1677, 0.1676, 0.0511], ["Si", 0.3339, 0.5002, 0.0508], ["Si", 0.4999, 0.8334, 0.0511], ["Si", 0.4995, 0.3335, 0.0515], ["Si", 0.6666, 0.6669, 0.0507], ["Si", 0.8336, 0.0003, 0.0518], ["Si", 0.6658, 0.1661, 0.0519], ["Si", 0.8327, 0.5014, 0.0519], ["Si", 0.9997, 0.8338, 0.0507], ["Si", 0.0002, 0.333, 0.0524], ["C", 0.1667, 0.5, 0.0643], ["C", 0.3333, 0.8333, 0.0643], ["C", 0.1667, 1.0, 0.0643], ["C", 0.3333, 0.3333, 0.0643], ["C", 0.5, 0.6667, 0.0643], ["C", 0.5, 0.1667, 0.0643], ["C", 0.6667, 0.5, 0.0643], ["C", 0.8333, 0.8333, 0.0643], ["C", 0.6667, 1.0, 0.0643], ["C", 0.8333, 0.3333, 0.0643], ["C", 0.0, 0.6667, 0.0643], ["C", 0.0, 0.1667, 0.0643], ["Si", 0.1667, 0.5, 0.103], ["Si", 0.3333, 0.8333, 0.103], ["Si", 0.1667, 1.0, 0.103], ["Si", 0.3333, 0.3333, 0.103], ["Si", 0.5, 0.6667, 0.103], ["Si", 0.5, 0.1667, 0.103], ["Si", 0.6667, 0.5, 0.103], ["Si", 0.8333, 0.8333, 0.103], ["Si", 0.6667, 1.0, 0.103], ["Si", 0.8333, 0.3333, 0.103], ["Si", 0.0, 0.6667, 0.103], ["Si", 0.0, 0.1667, 0.103], ["C", 0.1667, 0.6667, 0.1159], ["C", 0.3333, 0.0, 0.1159], ["C", 0.1667, 0.1667, 0.1159], ["C", 0.3333, 0.5, 0.1159], ["C", 0.5, 0.8333, 0.1159], ["C", 0.5, 0.3333, 0.1159], ["C", 0.6667, 0.6667, 0.1159], ["C", 0.8333, 0.0, 0.1159], ["C", 0.6667, 0.1667, 0.1159], ["C", 0.8333, 0.5, 0.1159], ["C", 0.0, 0.8333, 0.1159], ["C", 0.0, 0.3333, 0.1159], ["Si", 0.1667, 0.6667, 0.1545], ["Si", 0.3333, 0.0, 0.1545], ["Si", 0.1667, 0.1667, 0.1545], ["Si", 0.3333, 0.5, 0.1545], ["Si", 0.5, 0.8333, 0.1545], ["Si", 0.5, 0.3333, 0.1545], ["Si", 0.6667, 0.6667, 0.1545], ["Si", 0.8333, 0.0, 0.1545], ["Si", 0.6667, 0.1667, 0.1545], ["Si", 0.8333, 0.5, 0.1545], ["Si", 0.0, 0.8333, 0.1545], ["Si", 0.0, 0.3333, 0.1545], ["C", 1.0, 0.5, 0.1673], ["C", 0.1667, 0.8333, 0.1673], ["C", 0.0, 0.0, 0.1673], ["C", 0.1667, 0.3333, 0.1673], ["C", 0.3333, 0.6667, 0.1673], ["C", 0.3333, 0.1667, 0.1673], ["C", 0.5, 0.5, 0.1673], ["C", 0.6667, 0.8333, 0.1673], ["C", 0.5, 1.0, 0.1673], ["C", 0.6667, 0.3333, 0.1673], ["C", 0.8333, 0.6667, 0.1673], ["C", 0.8333, 0.1667, 0.1673], ["Si", 1.0, 0.5, 0.206], ["Si", 0.1667, 0.8333, 0.206], ["Si", 0.0, 0.0, 0.206], ["Si", 0.1667, 0.3333, 0.206], ["Si", 0.3333, 0.6667, 0.206], ["Si", 0.3333, 0.1667, 0.206], ["Si", 0.5, 0.5, 0.206], ["Si", 0.6667, 0.8333, 0.206], ["Si", 0.5, 1.0, 0.206], ["Si", 0.6667, 0.3333, 0.206], ["Si", 0.8333, 0.6667, 0.206], ["Si", 0.8333, 0.1667, 0.206], ["C", 0.1667, 0.6667, 0.219], ["C", 0.3333, 0.0, 0.219], ["C", 0.1667, 0.1667, 0.219], ["C", 0.3333, 0.5, 0.219], ["C", 0.5, 0.8333, 0.219], ["C", 0.5, 0.3333, 0.219], ["C", 0.6667, 0.6667, 0.219], ["C", 0.8333, 0.0, 0.219], ["C", 0.6667, 0.1667, 0.219], ["C", 0.8333, 0.5, 0.219], ["C", 0.0, 0.8333, 0.219], ["C", 0.0, 0.3333, 0.219], ["H", 0.1667, 0.6667, 0.2408], ["H", 0.3333, 0.0, 0.2408], ["H", 0.1667, 0.1667, 0.2408], ["H", 0.3333, 0.5, 0.2408], ["H", 0.5, 0.8333, 0.2408], ["H", 0.5, 0.3333, 0.2408], ["H", 0.6667, 0.6667, 0.2408], ["H", 0.8333, 0.0, 0.2408], ["H", 0.6667, 0.1667, 0.2408], ["H", 0.8333, 0.5, 0.2408], ["H", 0.0, 0.8333, 0.2408], ["H", 0.0, 0.3333, 0.2408], ["Al", 0.5112, 0.1838, 0.9522], ["Ba", 0.4481, 0.6103, 0.8353], ["O", 0.001, 0.0059, 0.5934], ["O", 0.5172, 0.4031, 0.8368], ["O", 0.4895, 0.4841, 0.9656], ["O", 0.2892, 0.095, 0.8407], ["O", 0.6618, 0.3382, 0.5948], ["Al", 0.7927, 0.1853, 0.7477], ["O", 0.8298, 0.6699, 0.9636], ["O", 0.3256, 0.5877, 0.6708], ["O", 0.5526, 0.2216, 0.9182], ["O", 0.5056, 0.0256, 0.9664], ["O", 0.0137, 0.9085, 0.8618], ["O", 0.2662, 0.4452, 0.7399], ["O", 0.658, 0.5034, 0.6435], ["O", 0.3139, 0.1757, 0.5936], ["O", 0.8186, 0.6522, 0.5945], ["O", 0.9959, 0.4751, 0.6769], ["Ba", 0.3464, 0.4788, 0.6272], ["Al", 0.7349, 0.006, 0.8925], ["O", 0.4902, 0.8704, 0.8232], ["Al", 0.1902, 0.0399, 0.8721], ["Ba", 0.6718, 0.517, 0.7917], ["O", 0.7875, 0.9537, 0.8619], ["O", 0.6047, 0.0649, 0.7432], ["Al", 0.0869, 0.8557, 0.7517], ["O", 0.3501, 0.6696, 0.9649], ["Ba", 0.7319, 0.4589, 0.8628], ["O", 0.9797, 0.7579, 0.723], ["O", 0.2125, 0.0273, 0.7368], ["O", 0.8127, 0.3631, 0.7477], ["O", 0.8931, 0.5206, 0.8201], ["Ba", 0.3465, 0.8342, 0.9294], ["Ba", 0.0137, 0.4626, 0.7843], ["Ba", 0.0558, 0.8038, 0.8182], ["O", 0.6597, 0.0455, 0.6414], ["O", 0.7776, 0.8378, 0.6831], ["O", 0.2256, 0.3226, 0.8204], ["O", 0.3512, 0.1675, 0.9668], ["Al", 0.4499, 0.5757, 0.7475], ["Al", 0.667, 0.4953, 0.6085], ["O", 0.1513, 0.3097, 0.5939], ["O", 0.523, 0.5027, 0.5925], ["Ba", 0.6051, 0.6774, 0.9308], ["Ba", 0.8369, 0.8367, 0.6317], ["Ba", 0.8266, 0.3314, 0.9289], ["Ba", 0.1052, 0.3339, 0.6948], ["Ba", 0.7876, 0.8497, 0.7375], ["Ba", 0.1747, 0.6854, 0.6318], ["Ba", 0.4898, 0.0369, 0.8645], ["Ba", 0.741, 0.9377, 0.8094], ["Al", 0.8247, 0.8094, 0.8633], ["O", 0.1647, 0.8351, 0.9652], ["Ba", 0.2451, 0.7051, 0.7059], ["O", 0.1783, 0.1834, 0.8867], ["Al", 0.8416, 0.0196, 0.9545], ["O", 0.4045, 0.2471, 0.7885], ["O", 0.9771, 0.8899, 0.7748], ["O", 0.7686, 0.6835, 0.8901], ["O", 0.9963, 0.4967, 0.5954], ["O", 0.2692, 0.8953, 0.67], ["Ba", 0.1034, 0.9728, 0.6885], ["Ba", 0.4803, 0.2195, 0.7438], ["Ba", 0.4063, 0.0815, 0.6322], ["O", 0.5063, 0.0002, 0.5929], ["O", 0.7564, 0.7199, 0.8315], ["O", 0.8157, 0.1517, 0.5934], ["Al", 0.6577, 0.0023, 0.6074], ["O", 0.2494, 0.9458, 0.8926], ["O", 0.5771, 0.5194, 0.736], ["O", 0.1611, 0.1574, 0.6436], ["O", 0.5073, 0.6494, 0.7812], ["O", 0.1427, 0.3362, 0.9663], ["O", 0.5532, 0.8776, 0.8977], ["O", 0.8434, 0.0048, 0.9196], ["Ba", 0.6374, 0.9766, 0.692], ["O", 0.8324, 0.1676, 0.9677], ["Ba", 0.8247, 0.5094, 0.7068], ["Ba", 0.2818, 0.2977, 0.9323], ["O", 0.495, 0.7341, 0.7267], ["O", 0.6658, 0.3266, 0.9682], ["O", 0.3347, 0.6599, 0.5955], ["Ba", 0.0068, 0.8495, 0.9265], ["Al", 0.1501, 0.1551, 0.6082], ["Al", 0.3559, 0.2616, 0.8227], ["O", 0.6877, 0.8643, 0.9675], ["O", 0.6679, 0.851, 0.5948], ["O", 0.8763, 0.1688, 0.778], ["O", 0.9937, 0.0118, 0.9666], ["Ba", 0.1437, 0.2, 0.7702], ["O", 0.1772, 0.8538, 0.5962], ["Ba", 0.5502, 0.5906, 0.6862], ["O", 0.7824, 0.1884, 0.8842], ["Ba", 0.4247, 0.8556, 0.774], ["Ba", 0.0217, 0.2164, 0.8572], ["Ba", 0.8486, 0.3311, 0.6325], ["O", 0.1551, 0.7543, 0.7679], ["O", 0.8759, 0.1432, 0.7198]]}, "structure_after_r2scan": {"lattice_angstrom": [[9.228, 5.328, 0.0], [-9.228, 5.328, 0.0], [0.0, 0.0, 48.879]], "sites_fractional": [["Si", 0.9999, 0.5002, 0.5622], ["Si", 0.1667, 0.8364, 0.563], ["Si", 0.9973, 0.9981, 0.5595], ["Si", 0.1621, 0.3298, 0.5603], ["Si", 0.332, 0.6658, 0.5623], ["Si", 0.3307, 0.1677, 0.5597], ["Si", 0.5009, 0.4988, 0.5597], ["Si", 0.6653, 0.8325, 0.5606], ["Si", 0.4976, 0.9979, 0.5597], ["Si", 0.6651, 0.3299, 0.5601], ["Si", 0.8319, 0.663, 0.5605], ["Si", 0.8318, 0.1647, 0.5598], ["C", 0.1663, 0.6681, 0.5491], ["C", 0.3325, 0.0009, 0.5483], ["C", 0.1639, 0.165, 0.5469], ["C", 0.3319, 0.4979, 0.5488], ["C", 0.4984, 0.8311, 0.5479], ["C", 0.4993, 0.3318, 0.5474], ["C", 0.6666, 0.6671, 0.5479], ["C", 0.8315, 0.9982, 0.5473], ["C", 0.6652, 0.1652, 0.5474], ["C", 0.8324, 0.4976, 0.548], ["C", 0.9981, 0.831, 0.5486], ["C", 0.9982, 0.3329, 0.5482], ["Si", 0.1666, 0.6672, 0.5101], ["Si", 0.3329, 0.9997, 0.5094], ["Si", 0.1661, 0.1664, 0.5087], ["Si", 0.3328, 0.4996, 0.5096], ["Si", 0.4994, 0.8325, 0.5093], ["Si", 0.4998, 0.3328, 0.5089], ["Si", 0.6668, 0.6672, 0.5091], ["Si", 0.8329, 0.9995, 0.5089], ["Si", 0.6664, 0.1667, 0.509], ["Si", 0.8335, 0.4996, 0.5093], ["Si", 0.9997, 0.8324, 0.5095], ["Si", 0.9997, 0.3334, 0.5094], ["C", 0.1667, 0.5, 0.4964], ["C", 0.3333, 0.8333, 0.4964], ["C", 0.1667, 1.0, 0.4964], ["C", 0.3333, 0.3333, 0.4964], ["C", 0.5, 0.6667, 0.4964], ["C", 0.5, 0.1667, 0.4964], ["C", 0.6667, 0.5, 0.4964], ["C", 0.8333, 0.8333, 0.4964], ["C", 0.6667, 1.0, 0.4964], ["C", 0.8333, 0.3333, 0.4964], ["C", 0.0, 0.6667, 0.4964], ["C", 0.0, 0.1667, 0.4964], ["Si", 0.1667, 0.5, 0.4576], ["Si", 0.3333, 0.8333, 0.4576], ["Si", 0.1667, 1.0, 0.4576], ["Si", 0.3333, 0.3333, 0.4576], ["Si", 0.5, 0.6667, 0.4576], ["Si", 0.5, 0.1667, 0.4576], ["Si", 0.6667, 0.5, 0.4576], ["Si", 0.8333, 0.8333, 0.4576], ["Si", 0.6667, 1.0, 0.4576], ["Si", 0.8333, 0.3333, 0.4576], ["Si", 0.0, 0.6667, 0.4576], ["Si", 0.0, 0.1667, 0.4576], ["C", 0.1667, 0.6667, 0.4447], ["C", 0.3333, 0.0, 0.4447], ["C", 0.1667, 0.1667, 0.4447], ["C", 0.3333, 0.5, 0.4447], ["C", 0.5, 0.8333, 0.4447], ["C", 0.5, 0.3333, 0.4447], ["C", 0.6667, 0.6667, 0.4447], ["C", 0.8333, 0.0, 0.4447], ["C", 0.6667, 0.1667, 0.4447], ["C", 0.8333, 0.5, 0.4447], ["C", 0.0, 0.8333, 0.4447], ["C", 0.0, 0.3333, 0.4447], ["Si", 0.1667, 0.6667, 0.4061], ["Si", 0.3333, 0.0, 0.4061], ["Si", 0.1667, 0.1667, 0.4061], ["Si", 0.3333, 0.5, 0.4061], ["Si", 0.5, 0.8333, 0.4061], ["Si", 0.5, 0.3333, 0.4061], ["Si", 0.6667, 0.6667, 0.4061], ["Si", 0.8333, 0.0, 0.4061], ["Si", 0.6667, 0.1667, 0.4061], ["Si", 0.8333, 0.5, 0.4061], ["Si", 0.0, 0.8333, 0.4061], ["Si", 0.0, 0.3333, 0.4061], ["C", 1.0, 0.5, 0.3934], ["C", 0.1667, 0.8333, 0.3934], ["C", 0.0, 0.0, 0.3934], ["C", 0.1667, 0.3333, 0.3934], ["C", 0.3333, 0.6667, 0.3934], ["C", 0.3333, 0.1667, 0.3934], ["C", 0.5, 0.5, 0.3934], ["C", 0.6667, 0.8333, 0.3934], ["C", 0.5, 1.0, 0.3934], ["C", 0.6667, 0.3333, 0.3934], ["C", 0.8333, 0.6667, 0.3934], ["C", 0.8333, 0.1667, 0.3934], ["Si", 1.0, 0.5, 0.3546], ["Si", 0.1667, 0.8333, 0.3546], ["Si", 0.0, 0.0, 0.3546], ["Si", 0.1667, 0.3333, 0.3546], ["Si", 0.3333, 0.6667, 0.3546], ["Si", 0.3333, 0.1667, 0.3546], ["Si", 0.5, 0.5, 0.3546], ["Si", 0.6667, 0.8333, 0.3546], ["Si", 0.5, 1.0, 0.3546], ["Si", 0.6667, 0.3333, 0.3546], ["Si", 0.8333, 0.6667, 0.3546], ["Si", 0.8333, 0.1667, 0.3546], ["C", 0.1667, 0.6667, 0.3417], ["C", 0.3333, 0.0, 0.3417], ["C", 0.1667, 0.1667, 0.3417], ["C", 0.3333, 0.5, 0.3417], ["C", 0.5, 0.8333, 0.3417], ["C", 0.5, 0.3333, 0.3417], ["C", 0.6667, 0.6667, 0.3417], ["C", 0.8333, 0.0, 0.3417], ["C", 0.6667, 0.1667, 0.3417], ["C", 0.8333, 0.5, 0.3417], ["C", 0.0, 0.8333, 0.3417], ["C", 0.0, 0.3333, 0.3417], ["H", 0.1667, 0.6667, 0.3198], ["H", 0.3333, 0.0, 0.3198], ["H", 0.1667, 0.1667, 0.3198], ["H", 0.3333, 0.5, 0.3198], ["H", 0.5, 0.8333, 0.3198], ["H", 0.5, 0.3333, 0.3198], ["H", 0.6667, 0.6667, 0.3198], ["H", 0.8333, 0.0, 0.3198], ["H", 0.6667, 0.1667, 0.3198], ["H", 0.8333, 0.5, 0.3198], ["H", 0.0, 0.8333, 0.3198], ["H", 0.0, 0.3333, 0.3198], ["Si", 0.0019, 0.5024, 0.0072], ["Si", 0.1681, 0.8346, 0.9981], ["Si", 0.0032, 0.0023, 0.0007], ["Si", 0.1651, 0.3355, 0.9989], ["Si", 0.3362, 0.663, 0.9975], ["Si", 0.3352, 0.1667, 0.0002], ["Si", 0.4991, 0.4981, 0.9986], ["Si", 0.667, 0.8351, 0.0004], ["Si", 0.4999, 0.0013, 0.0006], ["Si", 0.6666, 0.3331, 0.0009], ["Si", 0.8356, 0.6721, 0.9969], ["Si", 0.8307, 0.1668, 0.0013], ["C", 0.1702, 0.6683, 0.012], ["C", 0.3325, 0.9993, 0.013], ["C", 0.1691, 0.1695, 0.0123], ["C", 0.3333, 0.4987, 0.0124], ["C", 0.4993, 0.8334, 0.0122], ["C", 0.5011, 0.3338, 0.0131], ["C", 0.6672, 0.667, 0.0117], ["C", 0.835, 0.0019, 0.0136], ["C", 0.6668, 0.1674, 0.0138], ["C", 0.8339, 0.5033, 0.0119], ["C", 0.0015, 0.8341, 0.012], ["C", 0.9982, 0.3334, 0.0134], ["Si", 0.1682, 0.6676, 0.0516], ["Si", 0.3327, 0.9999, 0.0513], ["Si", 0.168, 0.1675, 0.0511], ["Si", 0.3338, 0.4997, 0.0508], ["Si", 0.4997, 0.8328, 0.051], ["Si", 0.4995, 0.333, 0.0514], ["Si", 0.6668, 0.6669, 0.0507], ["Si", 0.8332, 0.9998, 0.0517], ["Si", 0.666, 0.166, 0.0519], ["Si", 0.8328, 0.5009, 0.0519], ["Si", 0.0001, 0.8335, 0.0508], ["Si", 0.9999, 0.3329, 0.0524], ["C", 0.1667, 0.5, 0.0643], ["C", 0.3333, 0.8333, 0.0643], ["C", 0.1667, 1.0, 0.0643], ["C", 0.3333, 0.3333, 0.0643], ["C", 0.5, 0.6667, 0.0643], ["C", 0.5, 0.1667, 0.0643], ["C", 0.6667, 0.5, 0.0643], ["C", 0.8333, 0.8333, 0.0643], ["C", 0.6667, 1.0, 0.0643], ["C", 0.8333, 0.3333, 0.0643], ["C", 0.0, 0.6667, 0.0643], ["C", 0.0, 0.1667, 0.0643], ["Si", 0.1667, 0.5, 0.103], ["Si", 0.3333, 0.8333, 0.103], ["Si", 0.1667, 1.0, 0.103], ["Si", 0.3333, 0.3333, 0.103], ["Si", 0.5, 0.6667, 0.103], ["Si", 0.5, 0.1667, 0.103], ["Si", 0.6667, 0.5, 0.103], ["Si", 0.8333, 0.8333, 0.103], ["Si", 0.6667, 1.0, 0.103], ["Si", 0.8333, 0.3333, 0.103], ["Si", 0.0, 0.6667, 0.103], ["Si", 0.0, 0.1667, 0.103], ["C", 0.1667, 0.6667, 0.1159], ["C", 0.3333, 0.0, 0.1159], ["C", 0.1667, 0.1667, 0.1159], ["C", 0.3333, 0.5, 0.1159], ["C", 0.5, 0.8333, 0.1159], ["C", 0.5, 0.3333, 0.1159], ["C", 0.6667, 0.6667, 0.1159], ["C", 0.8333, 0.0, 0.1159], ["C", 0.6667, 0.1667, 0.1159], ["C", 0.8333, 0.5, 0.1159], ["C", 0.0, 0.8333, 0.1159], ["C", 0.0, 0.3333, 0.1159], ["Si", 0.1667, 0.6667, 0.1545], ["Si", 0.3333, 0.0, 0.1545], ["Si", 0.1667, 0.1667, 0.1545], ["Si", 0.3333, 0.5, 0.1545], ["Si", 0.5, 0.8333, 0.1545], ["Si", 0.5, 0.3333, 0.1545], ["Si", 0.6667, 0.6667, 0.1545], ["Si", 0.8333, 0.0, 0.1545], ["Si", 0.6667, 0.1667, 0.1545], ["Si", 0.8333, 0.5, 0.1545], ["Si", 0.0, 0.8333, 0.1545], ["Si", 0.0, 0.3333, 0.1545], ["C", 1.0, 0.5, 0.1673], ["C", 0.1667, 0.8333, 0.1673], ["C", 0.0, 0.0, 0.1673], ["C", 0.1667, 0.3333, 0.1673], ["C", 0.3333, 0.6667, 0.1673], ["C", 0.3333, 0.1667, 0.1673], ["C", 0.5, 0.5, 0.1673], ["C", 0.6667, 0.8333, 0.1673], ["C", 0.5, 1.0, 0.1673], ["C", 0.6667, 0.3333, 0.1673], ["C", 0.8333, 0.6667, 0.1673], ["C", 0.8333, 0.1667, 0.1673], ["Si", 1.0, 0.5, 0.206], ["Si", 0.1667, 0.8333, 0.206], ["Si", 0.0, 0.0, 0.206], ["Si", 0.1667, 0.3333, 0.206], ["Si", 0.3333, 0.6667, 0.206], ["Si", 0.3333, 0.1667, 0.206], ["Si", 0.5, 0.5, 0.206], ["Si", 0.6667, 0.8333, 0.206], ["Si", 0.5, 1.0, 0.206], ["Si", 0.6667, 0.3333, 0.206], ["Si", 0.8333, 0.6667, 0.206], ["Si", 0.8333, 0.1667, 0.206], ["C", 0.1667, 0.6667, 0.219], ["C", 0.3333, 0.0, 0.219], ["C", 0.1667, 0.1667, 0.219], ["C", 0.3333, 0.5, 0.219], ["C", 0.5, 0.8333, 0.219], ["C", 0.5, 0.3333, 0.219], ["C", 0.6667, 0.6667, 0.219], ["C", 0.8333, 0.0, 0.219], ["C", 0.6667, 0.1667, 0.219], ["C", 0.8333, 0.5, 0.219], ["C", 0.0, 0.8333, 0.219], ["C", 0.0, 0.3333, 0.219], ["H", 0.1667, 0.6667, 0.2408], ["H", 0.3333, 0.0, 0.2408], ["H", 0.1667, 0.1667, 0.2408], ["H", 0.3333, 0.5, 0.2408], ["H", 0.5, 0.8333, 0.2408], ["H", 0.5, 0.3333, 0.2408], ["H", 0.6667, 0.6667, 0.2408], ["H", 0.8333, 0.0, 0.2408], ["H", 0.6667, 0.1667, 0.2408], ["H", 0.8333, 0.5, 0.2408], ["H", 0.0, 0.8333, 0.2408], ["H", 0.0, 0.3333, 0.2408], ["Al", 0.5087, 0.1763, 0.9525], ["Ba", 0.4823, 0.6137, 0.8345], ["O", 0.0036, 0.0086, 0.5933], ["O", 0.5553, 0.4089, 0.8365], ["O", 0.4962, 0.4878, 0.9657], ["O", 0.3322, 0.1039, 0.8422], ["O", 0.6604, 0.3333, 0.5943], ["Al", 0.8423, 0.1824, 0.7435], ["O", 0.8389, 0.6738, 0.9638], ["O", 0.3478, 0.5997, 0.6724], ["O", 0.5504, 0.1909, 0.9184], ["O", 0.5056, 0.0226, 0.9672], ["O", 0.0461, 0.9329, 0.8544], ["O", 0.2915, 0.4465, 0.746], ["O", 0.6599, 0.4862, 0.6437], ["O", 0.3159, 0.1759, 0.5934], ["O", 0.8157, 0.6453, 0.5944], ["O", 0.0138, 0.4895, 0.6728], ["Ba", 0.3432, 0.4851, 0.6268], ["Al", 0.7471, 0.9882, 0.8918], ["O", 0.521, 0.8671, 0.8207], ["Al", 0.2174, 0.0279, 0.8711], ["Ba", 0.7074, 0.52, 0.7914], ["O", 0.8051, 0.9374, 0.862], ["O", 0.6515, 0.0943, 0.7385], ["Al", 0.119, 0.8548, 0.7512], ["O", 0.3394, 0.6597, 0.9649], ["Ba", 0.7813, 0.4674, 0.8598], ["O", 0.0113, 0.7549, 0.7228], ["O", 0.2377, 0.0291, 0.7367], ["O", 0.9252, 0.3737, 0.7366], ["O", 0.9371, 0.5236, 0.8162], ["Ba", 0.3723, 0.8365, 0.9297], ["Ba", 0.0741, 0.4696, 0.7803], ["Ba", 0.1046, 0.8006, 0.8174], ["O", 0.6665, 0.0378, 0.6419], ["O", 0.7958, 0.8139, 0.6828], ["O", 0.2584, 0.3208, 0.8222], ["O", 0.3496, 0.1674, 0.9661], ["Al", 0.4789, 0.5767, 0.7488], ["Al", 0.6642, 0.4878, 0.6084], ["O", 0.1523, 0.3099, 0.5941], ["O", 0.5207, 0.4985, 0.5932], ["Ba", 0.6479, 0.6702, 0.9309], ["Ba", 0.8522, 0.8326, 0.63], ["Ba", 0.8205, 0.3109, 0.9281], ["Ba", 0.1154, 0.3602, 0.6995], ["Ba", 0.8117, 0.8338, 0.7375], ["Ba", 0.1733, 0.6901, 0.6302], ["Ba", 0.5121, 0.0219, 0.8621], ["Ba", 0.7802, 0.9303, 0.8085], ["Al", 0.8634, 0.8086, 0.8618], ["O", 0.1734, 0.8313, 0.9653], ["Ba", 0.2674, 0.7317, 0.7035], ["O", 0.1946, 0.1488, 0.892], ["Al", 0.8421, 0.0121, 0.9549], ["O", 0.4384, 0.2468, 0.7889], ["O", 0.0073, 0.8796, 0.7753], ["O", 0.8304, 0.6912, 0.8893], ["O", 0.9974, 0.4962, 0.5953], ["O", 0.2672, 0.9036, 0.6689], ["Ba", 0.1043, 0.9854, 0.6885], ["Ba", 0.4976, 0.22, 0.7423], ["Ba", 0.4112, 0.0877, 0.6315], ["O", 0.5085, 0.9973, 0.5934], ["O", 0.7897, 0.7091, 0.8315], ["O", 0.8145, 0.1481, 0.5933], ["Al", 0.6596, 0.997, 0.6076], ["O", 0.2543, 0.9034, 0.8868], ["O", 0.5967, 0.5104, 0.7357], ["O", 0.1677, 0.1577, 0.6432], ["O", 0.5602, 0.6619, 0.7808], ["O", 0.1394, 0.3305, 0.9666], ["O", 0.5661, 0.8548, 0.8959], ["O", 0.8506, 0.9938, 0.9201], ["Ba", 0.6651, 0.9638, 0.6908], ["O", 0.8304, 0.16, 0.9674], ["Ba", 0.8478, 0.5145, 0.7042], ["Ba", 0.293, 0.3196, 0.9336], ["O", 0.5209, 0.7329, 0.7277], ["O", 0.6637, 0.3237, 0.9675], ["O", 0.3356, 0.6623, 0.5954], ["Ba", 0.0428, 0.8734, 0.9274], ["Al", 0.1538, 0.1567, 0.6079], ["Al", 0.3935, 0.2654, 0.8233], ["O", 0.6844, 0.8571, 0.9669], ["O", 0.6707, 0.8469, 0.5949], ["O", 0.9024, 0.158, 0.7759], ["O", 0.9942, 0.0082, 0.9672], ["Ba", 0.17, 0.188, 0.7721], ["O", 0.1722, 0.8544, 0.5959], ["Ba", 0.5581, 0.5754, 0.6854], ["O", 0.7963, 0.1712, 0.8832], ["Ba", 0.4742, 0.8723, 0.771], ["Ba", 0.0495, 0.1954, 0.8595], ["Ba", 0.8495, 0.3285, 0.6314], ["O", 0.2019, 0.764, 0.7662], ["O", 0.9123, 0.1091, 0.7182]]}, "definitions": "The barrier for holes is the channel's valence edge less the insulator's, and that for electrons is the insulator's conduction edge less the channel's. By our own rule, the glass's valence edge passes over one filled level for every 20 anions, which in oxides usually puts it 0.2 to 0.7 eV under the highest, and with nitrogen can put it further. Its conduction edge passes over up to as many empty levels that are spread over fewer than ten atoms.", "run_times": ["r²SCAN and HSE06 on the channel's crystal (8 atoms): 8 s on 16 vCPUs (Intel Xeon).", "melt, quench and vibrations of the glass with PET-MAD, 6 runs (99 atoms): 1,815 to 1,906 s each on 4 vCPUs (AMD EPYC).", "r²SCAN relaxation of the glass in the DFT code, 6 runs (99 atoms): 139 to 745 s each on 16 vCPUs (AMD EPYC, Intel Xeon).", "levels of the glass in the DFT code, once with HSE06 and twice with dielectric-dependent PBE0, 6 runs (99 atoms): 243 to 497 s each on 16 vCPUs (AMD EPYC, Intel Xeon).", "melt and quench of the insulator on the channel with PET-MAD, 10 runs (266 atoms): 918 to 1,415 s each on 16 vCPUs (AMD EPYC).", "r²SCAN relaxation of the stack in the DFT code, 10 runs (362 atoms): 272 to 415 s each on 16 vCPUs (AMD EPYC)."]}